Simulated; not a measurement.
{"formula": "NaMgP", "space_group": "P4/nmm", "property": "refractive index and optical absorption", "method": {"name": "r²SCAN by independent particles, moved to HSE06's gap, without excitons, local fields, phonons or spin–orbit coupling", "program": "dft", "known_error": "In our tests on 54 crystals with direct gaps over 1.2 eV, it missed the refractive index measured below the gap by 3% on average, while Abbe numbers were about a quarter too high, and absorption near the edge was often only half the measured."}, "notes": ["The onsets share the error of HSE06's gap. In our tests on 150 semiconductors to which it gave 1 to 4 eV, HSE06 missed the measured gap by 0.3 eV on average, and was up to about 1 eV too narrow in ionic ones.", "Coordinates of k are in the reciprocal axes of the conventional cell.", "The remaining notes are on the crystal's structure and ground state.", "The gap in r²SCAN is typically 20 to 30% too narrow, by our tests."], "values": {"refractive_index_at_long_wavelengths": 2.44, "electronic_permittivity": 5.96, "refractive_index_at_589_nm": 2.67, "refractive_index_at_589_nm_by_polarisation": {"across c": 2.71, "along c": 2.61}, "birefringence_at_long_wavelengths": 0.065, "birefringence_at_589_nm": 0.094, "abbe_number": null, "onset_of_direct_absorption_at_1_per_μm_eV": 2.59, "onset_above_band_gap_eV": 0.02, "onset_of_direct_absorption_at_10_per_μm_eV": 3.44, "direct_absorption_at_589_nm_per_μm": 0, "efficiency_of_an_ideal_solar_cell_0.5_μm_thick_by_direct_absorption_percent": 10.4}, "structure": {"origin_choice": 2, "cell": {"a": 4.448, "c": 6.569}, "sites": [["Na", "2a", 0.75, 0.25, 0], ["Mg", "2b", 0.75, 0.25, 0.5], ["P", "2c", 0.25, 0.25, 0.2889]], "relaxed_in": "r²SCAN", "starting_structure": "a calculated one from the Alexandria database"}, "ground_state": {"method": "r²SCAN", "program": "dft", "energy_above_hull_meV_per_atom": 0, "magnetic_order": "none"}, "notes_on_the_results": {"notes": ["Every transition is moved up by 0.20 eV, which makes the least direct gap 2.57 eV, as in HSE06. That is also its band gap.", "The transition across r²SCAN's least direct gap, at a point near k = (0, 0, 0.06), is allowed: its Kane energy 2|p|²/m is 3.81 eV, as a mean over polarisations (5.7 across c and 0.00 along c). That is summed over the 2 transitions within about 0.03 eV of the lowest.", "Some polarisation reaches 1 per μm at 2.57 eV, and at 2.80 eV all of them do, a spread of 0.22 eV. By axis, it is first reached at 2.57 eV across c and 2.80 eV along c.", "Up to 10 eV, the mean ε₂, smoothed by 0.1 eV, has peaks of 15 at 4.5 eV and 12 at 5.9 eV.", "The mean index rises by 0.2672 from 656 to 486 nm, for an Abbe number of 6.3, which doesn't count, since the crystal absorbs at or near those wavelengths.", "Sunlight (AM1.5G) offers 5.4 mA/cm² above the band gap of 2.57 eV, of which a film 500 nm thick on a mirror, with no reflection at its front, absorbs 5.0. With only the radiative loss of a perfect absorber with that gap, a film's efficiency would be 10.4%."]}, "run_times": {"this_property": ["HSE06 single point with band energies (6 atoms, 64 k-points, bands at 2 k-points): 9 s on 16 vCPUs (Intel Xeon).", "r²SCAN single point with independent-particle optics (6 atoms, 150 k-points, 75-point k-mesh for the optics, 50 bands, k·p interpolation between the k-points): 34 s on 4 vCPUs (Intel Xeon).", "r²SCAN single point with independent-particle optics (6 atoms, 150 k-points, 1 k-point for the optics, 11 empty bands): 5 s on 4 vCPUs (Intel Xeon).", "Together these used 5.0 vCPU-minutes."]}}